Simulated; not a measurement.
{"formula": "Hf2AuC", "space_group": "R-3m", "property": "Mössbauer parameters", "of": {"nucleus": "197Au"}, "method": {"name": "r²SCAN", "program": "dft", "known_error": "Those of linear gold(I) were 11 to 38% too small, and those of square-planar gold(III) up to 1.9 mm/s off, most of all where the measured one is near zero."}, "notes": ["Spin–orbit coupling is left out, which can move the gradients at and beside Hf and Au. In our tests it moved some heavy elements' by next to nothing, and Bi's in Bi₂Se₃ by over half.", "The line was fitted to shifts from −1.47 to +2.45 mm/s, so one outside that range may be further off."], "caution": "The crystal's structure or ground state is in some doubt; see the notes after the results.", "values": {"sites": {"Au": {"isomer_shift_mm_per_s": null, "quadrupole_splitting_mm_per_s": -4.86, "Vzz_1e21_V_per_m2": -45.8, "asymmetry": 0, "Vzz_axis": "along c"}}}, "structure": {"cell": {"a": 3.284, "c": 21.109}, "sites": [["Hf", "6c", 0, 0, 0.2272], ["Au", "3a", 0, 0, 0], ["C", "3b", 0, 0, 0.5]], "relaxed_in": "r²SCAN", "starting_structure": "a calculated one from the Alexandria database"}, "ground_state": {"method": "r²SCAN", "program": "dft", "energy_above_hull_meV_per_atom": 51, "magnetic_order": "none"}, "notes_on_the_results": {"notes": ["The parameters are for atoms at rest. Velocities are for the γ ray of 77.3 keV. The splitting has the sign of eQVzz, for the ground level's tabulated quadrupole moment Q of +547 mb (Stone, IAEA, INDC(NDS)-0833, 2021).", "At Au the isomer shift comes out as +6.06 mm/s.", "By Löwdin's projections in the DFT code, Au's d orbitals hold 9.57 electrons, and dxy + dx²−y² − (dxz + dyz)/2 − dz² is +0.10, with z along the axis of Vzz. These counts move charge from anions to cations, so they compare only between sites with like neighbours, and to about 0.03 electron. A positive imbalance makes Vzz more positive, but uneven p orbitals, which aren't counted, often outweigh it.", "The isomer shift is against a source in Pt, from the density at the nucleus by a straight line that is fitted to the measured shifts of 12 sites. It misses those by nearly a fifth of their range, so the shift isn't given as a value.", "The remaining notes are on the crystal's structure and ground state.", "Another structure of this formula, one from OQMD in space group Cmcm, lies 46 meV per atom below the crystal."]}, "run_times": {"this_property": ["r²SCAN single point with electric field gradients (4 atoms, 17,150 k-points): 3.7 min on 4 vCPUs (Intel Xeon).", "r²SCAN single point with electric field gradients on a coarser k-mesh as a check (4 atoms, 6,250 k-points): 26 s on 4 vCPUs (Intel Xeon).", "r²SCAN single point (4 atoms, 3,200 k-points): 29 s on 4 vCPUs (Intel Xeon).", "Together these used 18 vCPU-minutes."]}}